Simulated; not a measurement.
{"formula": "Sc5S2", "space_group": "C2/c", "property": "optical response and colour of a metal", "method": {"name": "r²SCAN", "program": "dft", "known_error": "In our tests on 21 metals, its reflectance near 633 nm missed the measured one by 4 percentage points in the median, but by 19 to 28 in copper, TiN and AuAl₂, and in an earlier test by 38 in VN."}, "notes": ["The spectrum is that of independent particles, without local fields or spin–orbit coupling. The free electrons' damping isn't calculated, but taken as 0.1 eV. The transitions between bands are smeared by 0.1 eV, and their lifetimes, which would smooth peaks and dips, are left out.", "A reflectance is a flat surface's at normal incidence, and the colour is that of its mirror reflection in daylight. They and ε are means over polarisations. The film is free-standing and has that mean ε, and the sunlight is AM1.5G. The sphere is far smaller than the wavelength, and a value for a range is a mean over photon energy.", "The lowest plasmon is taken as the first energy at which ε₁ rises through zero with an ε₂ under 2, or under 5 if that zero is sharp. The strongest peak of energy loss can lie far higher. Over 8 eV ε₁ often grazes zero, so the plasmon can be many eV wide, and another zero could have counted. Its energy hasn't been tested against measurement."], "values": {"unscreened_plasma_energy_of_free_electrons_eV": 1.71, "least_unscreened_plasma_energy_over_polarisations_eV": 1.29, "polarisation_of_plasmon_and_onset": "in the direction in which the crystal conducts best", "lowest_plasmon_eV": 17.25, "interband_onset_eV": null, "reflectance_percent": {"450 nm": 39, "550 nm": 45, "633 nm": 46, "650 nm": 46}, "permittivity_at_633_nm": {"ε1": -0.05, "ε2": 12}, "interband_ε2": {"0.5 eV": 56, "0.75 eV": 40, "1 eV": 28, "1.25 eV": 22, "1.5 eV": 16, "2 eV": 12, "3 eV": 7.0, "5 eV": 6.1}, "plasmonic_quality_−ε1/ε2_at_633_nm": 0.0, "colour_CIELAB": {"L*": 73, "a*": -1, "b*": 6, "C*": 6}, "sunlight_absorbed_by_an_opaque_piece_percent": 50, "daylight_through_a_10_nm_film_percent": 38, "width_of_hyperbolic_range_eV": 0.0, "absorption_of_a_small_sphere_in_water_um2_per_um3": {"400 to 700 nm": 24, "700 to 1350 nm": 8.0}, "mean_interband_ε2_from_800_to_2500_nm": 31}, "structure": {"cell": {"a": 14.944, "b": 6.071, "c": 6.316, "beta": 97.83}, "sites": [["Sc", "4e", 0, 0.0966, 0.25], ["Sc", "8f", 0.0987, 0.4421, 0.9179], ["Sc", "8f", 0.2202, 0.1228, 0.2882], ["S", "8f", 0.1153, 0.1761, 0.5955]], "relaxed_in": "r²SCAN", "starting_structure": "a calculated one from the Alexandria database"}, "ground_state": {"method": "r²SCAN", "program": "dft", "energy_above_hull_meV_per_atom": 95, "magnetic_order": "none"}, "notes_on_the_results": {"notes": ["The free electrons' plasma energy is 1.71 eV (2.3 at 39° from a, 1.4 at 31° from c and 1.3 along b). The plasmon is given for light polarised in the direction in which the crystal conducts best. That polarisation's ε₁ first rises through zero at 2.70 eV, but with an ε₂ of 8.0 that is too damped to count as a plasmon. The lowest zero that is sharp, or has little loss, is the plasmon at 17.25 eV.", "Up to 8 eV, the mean ε₂ of the transitions between bands has a local peak of 5.7 at 7.0 eV. For light polarised in the direction in which the crystal conducts best, the ε₂ of the transitions between bands is already over 1 at 0.3 eV, the lowest energy that is looked at, so no onset is given. A clear window, in which it stays under 1 just above the plasmon, is looked for only where the plasmon lies under 5 eV.", "At 633 nm, by axis, ε is −3.3 + 12i at 36° from c, 0.99 + 12i at 28° from a and 2.1 + 13i along b. Depending on the polarisation, the reflectance runs from 44 to 52%, a contrast of 8 points.", "The absorption of a small sphere of it in water has no strong, clear peak between 0.5 and 5 eV, but rises to 58 μm² per μm³ by 5 eV. The sphere's plasmon needs ε₁ near −3.5 and a small ε₂.", "From 0.3 eV, the lowest energy that is looked at, to 1.19 eV, ε₁ is negative for one polarisation and positive for another, and that is the widest of several such stretches. But to count as hyperbolic it has to be larger in size than ε₂ in both, and no such range is 0.05 eV wide. Within that stretch it comes nearest at 0.64 eV, where ε is −14 + 51i at 44° from a and 11 + 42i at 37° from c."]}, "run_times": {"this_property": ["r²SCAN single point with independent-particle optics (14 atoms, 240 k-points, 132 empty bands): 19 min on 16 vCPUs (AMD EPYC)."]}}